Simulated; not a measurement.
{"formula": "Ca2Ag2Au", "space_group": "C2/m", "property": "relaxed structure and formation energy", "method": {"name": "r²SCAN", "program": "dft", "known_error": "On alloys and other crystals with few anions or none in our tests, it missed measured formation enthalpies by 0.05 eV per atom and volumes by 1.5% on average. Its competing phases and elements may have used any of our builds. Put on one zero, their energies agreed within 0.13 meV per atom in nine of ten, but about one magnetic run in fifty ended in another state."}, "notes": ["A learned potential took the relaxation's first steps, and DFT finished it. No distortion of lower symmetry was looked for, except any that an order of spins or orbitals brings, so the crystal may be unstable against one.", "The values with spin–orbit coupling rest on a further run, with no atom moved. All the others leave it out.", "The hull is built from a list of measured and predicted phases of these elements, in the same method. Most of those were relaxed by a learned potential and then loosely by DFT, which in a few left the potential's cell as it was.", "In our tests the cohesive energies of 22 transition metals missed by 0.4 eV per atom on average, and a compound carries its elements' errors in proportion.", "The states at the Fermi level are averaged over about 0.1 eV.", "A label such as Ca1 counts that element's sites, in the structure's order.", "The formation energy is relative to fcc Ca, fcc Ag and fcc Au.", "Our list of phases has no other structure of this formula, so none was compared."], "values": {"formation_energy_eV_per_atom": -0.463, "energy_above_hull_meV_per_atom": 46, "cohesive_energy_eV_per_atom": 3.13, "band_gap_eV": 0.0, "states_at_fermi_level_per_eV_per_atom": 0.4, "unenhanced_sommerfeld_coefficient_mJ_per_K2_per_mol_of_atoms": 0.94, "density_g_per_cm3": 6.73, "volume_Å3_per_atom": 24.31, "magnetic_order": "none", "formation_energy_with_spin_orbit_eV_per_atom": -0.465, "band_gap_with_spin_orbit_eV": 0.0, "states_at_fermi_level_with_spin_orbit_per_eV_per_atom": 0.39, "dimensions_of_bonding": 3, "is_polar": false, "nearest_neighbours_Å": {"Ag–Ag": 2.79, "Ag–Au": 2.79, "Ca–Ag": 3.05, "Ca–Au": 3.09}, "neighbours": {"Ca1": "3 Au (2 at 3.09 and 1 at 3.11 Å), 7 Ag at 3.16 to 3.55 Å and 4 Ca (1 at 3.75, 1 at 3.86 and 2 at 3.97 Å)", "Ca2": "5 Ag (1 at 3.05, 2 at 3.13 and 2 at 3.28 Å), 2 Au at 3.09 Å and 6 Ca at 3.75 to 4.01 Å [1 more Ag at 3.69 Å]", "Ag1": "3 Au (2 at 2.79 and 1 at 2.91 Å), 1 Ag at 2.89 Å and 5 Ca (2 at 3.16, 2 at 3.24 and 1 at 3.55 Å) [2 more Ag at 3.49 Å]", "Ag2": "1 Ag at 2.79 Å, 1 Au at 2.79 Å and 7 Ca (1 at 3.05, 2 at 3.13 and 4 at 3.28 Å)", "Au": "4 Ag (3 at 2.79 and 1 at 2.91 Å) and 5 Ca (4 at 3.09 and 1 at 3.11 Å)"}, "lowest_mixture_of_other_formulas": [{"formula": "CaAg2", "space_group": "Imma", "share_of_atoms": 0.6, "formation_energy_eV_per_atom": -0.28, "structure_is_from": "the Materials Project"}, {"formula": "CaAu", "space_group": "P2_1/m", "share_of_atoms": 0.4, "formation_energy_eV_per_atom": -0.853, "structure_is_by_analogy": true}], "energy_above_that_mixture_meV_per_atom": 46}, "structure": {"cell": {"a": 10.727, "b": 4.2, "c": 11.587, "beta": 111.38}, "sites": [["Ca", "4i", -0.0003, 0, 0.3334], ["Ca", "4i", 0.1879, 0, 0.1165], ["Ag", "4i", 0.3552, 0, 0.4569], ["Ag", "4i", 0.4683, 0, 0.1066], ["Au", "4i", 0.2968, 0, 0.6836]], "relaxed_in": "r²SCAN", "before_relaxation": {"source": "a calculated one from the Alexandria database", "space_group": "C2/m", "cell": {"a": 10.813, "b": 4.233, "c": 11.664, "beta": 111.14}, "sites": [["Ca", "4i", 0.0006, 0, 0.3341], ["Ca", "4i", 0.1868, 0, 0.1163], ["Ag", "4i", 0.3548, 0, 0.4565], ["Ag", "4i", 0.4654, 0, 0.1064], ["Au", "4i", 0.2968, 0, 0.6859]]}}, "notes_on_the_results": {"notes": ["No lower state came from starting with parallel or opposed spins."]}, "run_times": {"relaxation_and_ground_state": ["The learned potential PET-MAD, first guess at the structure, which DFT may not use (10 atoms): 11 s on 4 vCPUs (Intel Xeon).", "r²SCAN single point, 3 runs (10 atoms): from 13 s (144 k-points, light settings) to 17 s (48 k-points, spin-polarised) on 4 vCPUs (AMD EPYC), summing to 45 s.", "r²SCAN single point, 9 runs: from 7 s (10 atoms, 144 k-points, spin-polarised, light settings) to 25 s (20 atoms, 72 k-points, spin-polarised, light settings) on 16 vCPUs (AMD EPYC), summing to 1.9 min.", "r²SCAN relaxation, 2 runs (10 atoms, 4 steps): 15 s (180 k-points) and 22 s (400 k-points) on 16 vCPUs (AMD EPYC).", "r²SCAN single point with band energies (10 atoms, 200 k-points, bands at 294 k-points): 27 s on 16 vCPUs (AMD EPYC).", "r²SCAN single point with density of states (10 atoms, 98 k-points, 784-point k-mesh for the density of states): 17 s on 16 vCPUs (AMD EPYC).", "r²SCAN+SOC single point with density of states (10 atoms, 98 k-points, 784-point k-mesh for the density of states): 55 s on 16 vCPUs (AMD EPYC).", "Together these used 71 vCPU-minutes."]}}